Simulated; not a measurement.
{"formula": "TaV2Al4", "space_group": "I4/mmm", "property": "electric field gradients and quadrupole couplings", "method": {"name": "r²SCAN", "program": "dft", "known_error": "In our tests on 74 crystals, none a known magnet or with a U, 83 quadrupole couplings lay typically 10% from the measured ones, but small ones can be far off, and in four salts with nearly degenerate d orbitals Fe's Mössbauer splittings were mostly 1.6 to 3 times too large."}, "notes": ["The gradients are for atoms at rest. Vzz is the tensor's principal value of largest size. A coupling is the size of eQVzz/h, for the isotope's tabulated quadrupole moment Q (Stone, IAEA, INDC(NDS)-0833, 2021).", "Spin–orbit coupling is left out, which can move the gradients at and beside Ta. In our tests it moved some heavy elements' by next to nothing, and Bi's in Bi₂Se₃ by over half.", "The gradients are those of the magnetic state, whose order, uneven filling of the orbitals or slight distortion can give a site a gradient or an asymmetry that the structure's symmetry forbids. Where it makes a site's atoms differ, the largest is given. An NQR line leaves out the hyperfine field of that order, which would split it.", "The remaining notes are on the crystal's structure and ground state.", "r²SCAN can give a metal moments that are too large, or that the real one lacks, and can choose the wrong order."], "caution": "Some of these results are doubtful; see the notes after them.", "structure": {"cell": {"a": 6.461, "c": 5.094}, "sites": [["Ta", "2a", 0, 0, 0], ["V", "4d", 0, 0.5, 0.25], ["Al", "8h", 0.3019, 0.3019, 0]], "relaxed_in": "r²SCAN", "starting_structure": "a calculated one from the Alexandria database"}, "values": {"sites": {"Ta": {"Vzz_1e21_V_per_m2": 8.39, "asymmetry": 0.0, "isotope": "181Ta", "quadrupole_coupling_size_MHz": 643, "highest_NQR_line_MHz": 138}, "V": {"Vzz_1e21_V_per_m2": -5.31, "asymmetry": 0.0, "isotope": "51V", "quadrupole_coupling_size_MHz": 6.68, "highest_NQR_line_MHz": 1.43}, "Al": {"Vzz_1e21_V_per_m2": -2.12, "asymmetry": 0.2, "Vzz_axis": "at right angles to c", "isotope": "27Al", "quadrupole_coupling_size_MHz": 7.52, "highest_NQR_line_MHz": 2.24}}}, "ground_state": {"method": "r²SCAN", "program": "dft", "energy_above_hull_meV_per_atom": 42, "magnetic_order": "antiferromagnetic"}, "notes_on_the_results": {"notes": ["By Löwdin's projections, Al's p orbital along the axis of Vzz holds 0.88 electrons, and the two across it 0.78 each on average. These counts move charge from anions to cations, so they compare only between sites with like neighbours, and to about 0.03 electron. In our tests an imbalance of under 0.2 electron followed the gradient poorly.", "At Ta and V, a coarser mesh of k-points may change the gradient by up to a quarter, or by 0.04 × 10²¹ V/m² where it is small."]}, "run_times": {"this_property": ["r²SCAN single point with electric field gradients, 2 runs (14 atoms, spin-polarised): 18 s (882 k-points) and 20 s (432 k-points) on 16 vCPUs (AMD EPYC).", "r²SCAN single point (14 atoms, 432 k-points, spin-polarised): 21 s on 16 vCPUs (AMD EPYC).", "Together these used 16 vCPU-minutes."]}}